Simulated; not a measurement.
{"formula": "Th2Re2Si2C", "space_group": "C2/m", "property": "Seebeck coefficient against doping and temperature", "of": {"carriers": "electrons"}, "method": {"name": "Boltzmann equation at a constant relaxation time, on HSE06's bands with spin–orbit coupling, as our own script fitted them to its levels and r²SCAN's", "program": "The DFT code and BoltzTraP2 26.3.1", "known_error": "In our tests on five undoped semimetals at 300 K, it had the wrong sign in two, and missed the measured coefficients by 8 to 79 μV/K, while it gave another, Fe₂VAl, a false gap of about 1 eV. In later tests with the DFT code on ScAs and WSi₂, whose bands overlap by over 1 eV, it had the right signs, and missed their small coefficients by up to 7 μV/K. Our only test on a doped crystal whose bands overlap by over 0.1 eV in r²SCAN was Cu₃SbSe₄, which is really a semiconductor, and there it missed measured coefficients by up to 370 μV/K."}, "notes": ["BoltzTraP2 interpolated the bands from 608 k-points that symmetry leaves distinct, and misses further points near the edges by about 1 meV.", "Each mass is that of one parabolic band with as many electrons and the same conductivity or Seebeck coefficient. Those are of the electrons alone, and count the undoped crystal's own among them.", "The values without an axis are for grains of all orientations side by side. In so low a symmetry the axes are the conductivity's principal ones, which are found anew at each doping and temperature.", "While one sign of carrier conducts, the coefficient depends on how the relaxation time changes with energy, and not on its length. The second set of values has scattering in proportion to the density of states, which in doped crystals missed measurements by more, nearly always falling short, and sometimes had the wrong sign. Among undoped semimetals it had the measured sign in CoSi, NbP, NbAs, TaAs and ScAs, but on r²SCAN's bands not in Fe₂VAl.", "Doping only moves the Fermi level in the static crystal's bands, which is crude at 10²¹ per cm³. Phonon drag and polarons are left out, and whether the crystal can be so doped or so heated isn't calculated."], "caution": "Some of these results are doubtful; see the notes after them.", "values": {"net_doping_per_cm3": [1e+18, 1e+19, 1e+20, 1e+21], "seebeck_coefficient_microvolt_per_K": {"300 K": [-16, -16, -20, -25], "600 K": [-17, -18, -23, -45], "900 K": [-15, -15, -21, -52]}, "seebeck_coefficient_with_scattering_by_density_of_states_microvolt_per_K": {"300 K": [14, 14, 12, -9], "600 K": [2, 2, 2, -12], "900 K": [-2, -2, -3, -11]}, "seebeck_coefficient_by_axis_microvolt_per_K": {"best conducting": {"300 K": [-26, -27, -30, -31], "600 K": [-26, -27, -34, -56], "900 K": [-23, -24, -30, -68]}, "second": {"300 K": [-30, -31, -34, -32], "600 K": [-51, -51, -54, -54], "900 K": [-61, -61, -64, -63]}, "third": {"300 K": [15, 15, 14, 10], "600 K": [35, 34, 33, 12], "900 K": [53, 52, 50, 16]}}, "conductivity_over_relaxation_time_1e18_per_ohm_m_s": {"300 K": [36, 36, 38, 55], "600 K": [40, 40, 41, 56], "900 K": [47, 47, 47, 58]}, "conductivity_over_relaxation_time_by_axis_1e18_per_ohm_m_s": {"best conducting": {"300 K": [47, 47, 50, 81], "600 K": [53, 53, 54, 81], "900 K": [62, 62, 63, 84]}, "second": {"300 K": [32, 32, 34, 60], "600 K": [36, 36, 38, 60], "900 K": [42, 42, 44, 61]}, "third": {"300 K": [31, 31, 30, 25], "600 K": [33, 33, 32, 27], "900 K": [36, 36, 35, 30]}}, "undoped_seebeck_coefficient_microvolt_per_K": {"300 K": -16, "600 K": -17, "900 K": -15}, "undoped_seebeck_coefficient_with_scattering_by_density_of_states_microvolt_per_K": {"300 K": 14, "600 K": 2, "900 K": -2}, "undoped_seebeck_coefficient_by_axis_microvolt_per_K": {"best conducting": {"300 K": -26, "600 K": -26, "900 K": -23}, "second": {"300 K": -30, "600 K": -50, "900 K": -61}, "third": {"300 K": 15, "600 K": 35, "900 K": 53}}, "undoped_conductivity_over_relaxation_time_1e18_per_ohm_m_s": {"300 K": 36, "600 K": 40, "900 K": 47}, "undoped_conductivity_over_relaxation_time_by_axis_1e18_per_ohm_m_s": {"best conducting": {"300 K": 47, "600 K": 53, "900 K": 62}, "second": {"300 K": 31, "600 K": 36, "900 K": 42}, "third": {"300 K": 31, "600 K": 33, "900 K": 36}}, "undoped_carriers_of_each_sign_per_cm3": {"300 K": 2.8e+20, "600 K": 3.6e+20, "900 K": 4.9e+20}, "fermi_level_above_the_conduction_band_bottom_eV": {"300 K": [0.14, 0.14, 0.16, 0.27], "600 K": [0.14, 0.14, 0.15, 0.26], "900 K": [0.13, 0.13, 0.14, 0.25]}, "conductivity_mass_in_electron_masses": {"300 K": [0.48, 0.48, 0.5, 0.61], "600 K": [0.54, 0.55, 0.55, 0.65], "900 K": [0.62, 0.62, 0.63, 0.71]}, "seebeck_mass_in_electron_masses": {"300 K": [1.3, 1.3, 1.4, 1.5], "600 K": [1.4, 1.4, 1.4, 1.4], "900 K": [1.4, 1.4, 1.4, 1.4]}, "highest_power_factor_over_relaxation_time_1e10_W_per_m_K2_s": {"300 K": 3.5, "600 K": 11, "900 K": 16}, "doping_at_that_power_factor_per_cm3": {"300 K": 1e+21, "600 K": 1e+21, "900 K": 1e+21}, "seebeck_coefficient_at_that_power_factor_microvolt_per_K": {"300 K": -25, "600 K": -45, "900 K": -52}, "overlap_of_these_bands_eV": 0.33}, "structure": {"cell": {"a": 11.156, "b": 4.236, "c": 7.018, "beta": 128.49}, "sites": [["Th", "4i", 0.4381, 0, 0.1736], ["Re", "4i", 0.2065, 0, 0.3075], ["Si", "4i", 0.1608, 0, 0.6076], ["C", "2a", 0, 0, 0]], "relaxed_in": "r²SCAN", "starting_structure": "a calculated one from the Open Quantum Materials Database"}, "ground_state": {"method": "r²SCAN", "program": "dft", "energy_above_hull_meV_per_atom": 0, "magnetic_order": "none"}, "notes_on_the_results": {"notes": ["The bands are r²SCAN's, corrected by a fit to HSE06's own levels at 81 k-points. Near the edges the fit misses a point that is left out of it by about 10 meV, on average.", "The bands have an overlap of 0.33 eV, against an overlap of 0.37 eV in r²SCAN with spin–orbit coupling. A narrow gap or an overlap can change much with the method, and these results with it. HSE06 places f bands only roughly, so these results would be unreliable if the narrow f bands of Th lay near a band edge, which this calculation doesn't tell.", "Within 0.3 eV of their bottom, the conduction bands have minima at the zone-boundary point k = (0.5, 0.5, 0) (2 valleys) and at a point near k = (0.04, 0, −0.08) (2 valleys, 0.14 eV higher). Here k is in the reciprocal axes of the conventional cell. Valleys with a barrier of under 15 meV between them count as one.", "If the real crystal has a gap, even HSE06 may leave it too narrow or closed, since the structure was relaxed without one, which can move the bonds that set it.", "The undoped crystal's own electrons and holes change the coefficient by 10 μV/K or more up to 10²¹ per cm³ at 300 K, up to 10²¹ at 600 K and up to 10²¹ at 900 K, and the second set's often at heavier doping and lower temperature too. Those values hang on the overlap, and on giving electrons and holes the same relaxation time.", "The undoped values hang on the overlap, and the coefficient above all on the assumption that electrons and holes have the same relaxation time. At 300 and 600 K the two sets disagree even in its sign, so the bands alone don't settle it.", "The highest power factor is sought among the dopings of 10¹⁷ to 10²¹ per cm³ that give the coefficient the carriers' own sign, and leave the Fermi level within 0.5 eV of the overlap. At 300, 600 and 900 K it is still rising at one of those limits. At 300, 600 and 900 K its coefficient is under 100 μV/K in size, so the carriers' own conduction of heat would leave a poor thermoelectric."]}, "run_times": {"this_property": ["r²SCAN+SOC single point with band energies, 8 runs (7 atoms, 400 k-points): from 11 s (bands at 15 k-points) to 38 s (bands at 135 k-points) on 16 vCPUs, summing to 3.8 min.", "Gaussian-process model of a hybrid's correction to the bands, 4 runs: 1 to 2 s each on 4 vCPUs (AMD EPYC), summing to 5 s.", "HSE06+SOC single point with band energies, 3 runs (7 atoms, 45 k-points, light settings): from 66 s (bands at 20 k-points) to 91 s (bands at 26 k-points) on 16 vCPUs (Intel Xeon), summing to 3.8 min.", "BoltzTraP2, band interpolation and Boltzmann transport (7 atoms, 6 bands, 608 irreducible k-points): 6 s on 4 vCPUs (AMD EPYC).", "BoltzTraP2, band interpolation and search for valleys (7 atoms, 6 bands, 608 irreducible k-points): 5 s on 4 vCPUs (AMD EPYC).", "Together these used 2.0 vCPU-hours."]}}